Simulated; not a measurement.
{"formula": "Hf4Ru5Ga", "space_group": "P4/mmm", "property": "optical response and colour of a metal", "method": {"name": "r²SCAN", "program": "dft", "known_error": "In our tests on 21 metals, its reflectance near 633 nm missed the measured one by 4 percentage points in the median, but by 19 to 28 in copper, TiN and AuAl₂, and in an earlier test by 38 in VN."}, "notes": ["The spectrum is that of independent particles, without local fields or spin–orbit coupling. The free electrons' damping isn't calculated, but taken as 0.1 eV. The transitions between bands are smeared by 0.1 eV, and their lifetimes, which would smooth peaks and dips, are left out.", "A reflectance is a flat surface's at normal incidence, and the colour is that of its mirror reflection in daylight. They and ε are means over polarisations. The film is free-standing and has that mean ε, and the sunlight is AM1.5G. The sphere is far smaller than the wavelength, and a value for a range is a mean over photon energy. The dip is the lowest clear local minimum from 390 to 750 nm, and its place is only rough.", "The lowest plasmon is taken as the first energy at which ε₁ rises through zero with an ε₂ under 2, or under 5 if that zero is sharp. The strongest peak of energy loss can lie far higher. Over 8 eV ε₁ often grazes zero, so the plasmon can be many eV wide, and another zero could have counted. Its energy hasn't been tested against measurement."], "structure": {"cell": {"a": 3.209, "c": 15.734}, "sites": [["Hf", "2g", 0, 0, 0.1038], ["Hf", "2g", 0, 0, 0.3113], ["Ru", "1c", 0.5, 0.5, 0], ["Ru", "2h", 0.5, 0.5, 0.2045], ["Ru", "2h", 0.5, 0.5, 0.409], ["Ga", "1b", 0, 0, 0.5]], "relaxed_in": "r²SCAN", "starting_structure": "a calculated one from the Open Quantum Materials Database"}, "values": {"unscreened_plasma_energy_of_free_electrons_eV": 4.05, "least_unscreened_plasma_energy_over_polarisations_eV": 3.09, "polarisation_of_plasmon_and_onset": "across c", "lowest_plasmon_eV": 15.91, "interband_onset_eV": null, "reflectance_percent": {"450 nm": 47, "550 nm": 48, "633 nm": 50, "650 nm": 52}, "permittivity_at_633_nm": {"ε1": 8.5, "ε2": 21}, "dip_in_reflectance": {"wavelength_nm": 460, "reflectance_percent": 47}, "interband_ε2": {"0.5 eV": 20, "0.75 eV": 14, "1 eV": 13, "1.25 eV": 19, "1.5 eV": 22, "2 eV": 20, "3 eV": 21, "5 eV": 13}, "colour_CIELAB": {"L*": 75, "a*": 1, "b*": 1, "C*": 1}, "sunlight_absorbed_by_an_opaque_piece_percent": 49, "daylight_through_a_10_nm_film_percent": 22, "width_of_hyperbolic_range_eV": 0.0, "absorption_of_a_small_sphere_in_water_um2_per_um3": {"400 to 700 nm": 9.2, "700 to 1350 nm": 4.0}, "mean_interband_ε2_from_800_to_2500_nm": 17}, "ground_state": {"method": "r²SCAN", "program": "dft", "energy_above_hull_meV_per_atom": 7, "magnetic_order": "none"}, "notes_on_the_results": {"notes": ["The free electrons' plasma energy is 4.05 eV (4.5 across c and 3.1 along c). The plasmon is given for light polarised across c, where the crystal conducts best. That polarisation's ε₁ first rises through zero at 0.90 eV, but with an ε₂ of 11 that is too damped to count as a plasmon. The lowest zero that is sharp, or has little loss, is the plasmon at 15.91 eV.", "Up to 8 eV, the mean ε₂ of the transitions between bands has a local peak of 24 at 1.8 eV. For light polarised across c, the ε₂ of the transitions between bands is already over 1 at 0.3 eV, the lowest energy that is looked at, so no onset is given. A clear window, in which it stays under 1 just above the plasmon, is looked for only where the plasmon lies under 5 eV.", "Between 0.5 and 5 eV, a small sphere of it in water absorbs with its most prominent peak at 0.87 eV, where its cross-section for each volume is 6.4 μm² per μm³ and ε is −2.0 + 11i for the polarisation that absorbs most. By 5 eV that cross-section has risen further, to 41. The sphere's plasmon needs ε₁ near −3.5 and a small ε₂.", "From 0.55 eV to 0.89 eV, ε₁ is negative for one polarisation and positive for another, and that is the widest of several such stretches. But to count as hyperbolic it has to be larger in size than ε₂ in both, and no such range is 0.05 eV wide. Within that stretch it comes nearest at 0.82 eV, where ε is −6.5 + 11i across c and 13 + 24i along c."]}, "run_times": {"this_property": ["r²SCAN single point with independent-particle optics (10 atoms, 392 k-points, 194 bands, k·p interpolation between the k-points): 2.4 min on 4 vCPUs (AMD EPYC)."]}}